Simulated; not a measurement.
{"formula": "C30H44N2O4", "space_group": "P-1", "property": "refractive index and optical absorption", "method": {"name": "r²SCAN+rVV10 by independent particles, moved to HSE06's gap, without excitons, local fields, phonons or spin–orbit coupling", "program": "dft", "known_error": "In our tests on three crystals of molecules or rare-gas atoms the refractive index was 6 to 9% too high, partly because their relaxed cells are denser than the measured ones."}, "notes": ["Local fields, which are strong in a molecule or a molecular ion, would lower the index most along its bonds, and can halve the birefringence, though they hardly changed a carbonate's.", "The onsets rest on HSE06's gap, which is too narrow in such crystals, and leave out excitons, which lower a real edge and so take back much of that error, or reverse it. In our two tests, that gap lay 0.3 and 0.4 eV above the measured edge of absorption.", "Coordinates of k are in the reciprocal axes of the conventional cell.", "The remaining notes are on the crystal's structure and ground state.", "In a crystal of molecules, the gap in r²SCAN+rVV10 was typically 35 to 45% narrower than by G₀W₀ in our tests."], "values": {"refractive_index_at_long_wavelengths": 1.8, "electronic_permittivity": 3.29, "refractive_index_at_589_nm": 1.93, "refractive_index_at_589_nm_by_polarisation": {"at 42° from c": 1.56, "at 36° from a": 1.77, "at 37° from b": 2.46}, "birefringence_at_long_wavelengths": 0.57, "birefringence_at_589_nm": 0.897, "abbe_number": 4.8, "onset_of_direct_absorption_at_1_per_μm_eV": 2.95, "onset_above_band_gap_eV": 0.08, "onset_of_direct_absorption_at_10_per_μm_eV": 2.95, "direct_absorption_at_589_nm_per_μm": 0, "efficiency_of_an_ideal_solar_cell_0.5_μm_thick_by_direct_absorption_percent": 3.7}, "structure": {"cell": {"a": 5.489, "b": 10.999, "c": 10.903, "alpha": 91.71, "beta": 92.22, "gamma": 100.83}, "sites": [["C", "2i", 0.0169, 0.2404, 0.4634], ["C", "2i", 0.0275, 0.6688, 0.8881], ["C", "2i", 0.0226, 0.7825, 0.9706], ["C", "2i", 0.0957, 0.0509, 0.2999], ["C", "2i", 0.1256, 0.9594, 0.6376], ["C", "2i", 0.1633, 0.8657, 0.5555], ["C", "2i", 0.2146, 0.4252, 0.1129], ["C", "2i", 0.2157, 0.5421, 0.1913], ["C", "2i", 0.243, 0.2534, 0.4009], ["C", "2i", 0.2607, 0.8788, 0.9703], ["C", "2i", 0.2751, 0.1565, 0.3202], ["C", "2i", 0.2952, 0.1572, 0.7351], ["C", "2i", 0.4323, 0.3615, 0.4196], ["C", "2i", 0.4614, 0.6338, 0.1893], ["C", "2i", 0.4632, 0.7509, 0.2674], ["H", "2i", 0.0121, 0.247, 0.9355], ["H", "2i", 0.0654, 0.6981, 0.7942], ["H", "2i", 0.0643, 0.587, 0.1584], ["H", "2i", 0.1249, 0.3983, 0.5423], ["H", "2i", 0.1353, 0.1759, 0.0592], ["H", "2i", 0.1276, 0.9777, 0.2377], ["H", "2i", 0.1821, 0.625, 0.9189], ["H", "2i", 0.1375, 0.1991, 0.7055], ["H", "2i", 0.1767, 0.5182, 0.2863], ["H", "2i", 0.2547, 0.4509, 0.0183], ["H", "2i", 0.2533, 0.9597, 0.0298], ["H", "2i", 0.2628, 0.1215, 0.827], ["H", "2i", 0.2954, 0.9115, 0.8776], ["H", "2i", 0.3337, 0.8769, 0.5066], ["H", "2i", 0.3109, 0.7958, 0.2363], ["H", "2i", 0.3674, 0.3808, 0.1452], ["H", "2i", 0.4209, 0.8402, 1.0018], ["H", "2i", 0.3873, 0.4113, 0.7777], ["H", "2i", 0.3966, 0.6318, 0.6299], ["H", "2i", 0.4478, 0.1655, 0.2731], ["H", "2i", 0.4285, 0.7264, 0.3622], ["H", "2i", 0.4999, 0.6575, 0.094], ["O", "2i", 0.0263, 0.6699, 0.4592], ["O", "2i", 0.3153, 0.0569, 0.6512], ["N", "2i", 0.4036, 0.4509, 0.4952]], "relaxed_in": "r²SCAN+rVV10", "starting_structure": "a measured one from the Crystallography Open Database"}, "ground_state": {"method": "r²SCAN+rVV10", "program": "dft", "energy_above_hull_meV_per_atom": 132, "magnetic_order": "none"}, "notes_on_the_results": {"notes": ["Every transition is moved up by 0.64 eV, which makes the least direct gap 2.95 eV, as in HSE06. The band gap in HSE06 is 2.88 eV, and without phonons nothing is absorbed between the two.", "The transition across r²SCAN+rVV10's least direct gap, at the zone-boundary point k = (0.5, 0, −0.5), is allowed: its Kane energy 2|p|²/m is 2.52 eV, as a mean over polarisations.", "Some polarisation reaches 1 per μm at 2.95 eV, but from 3.30 to 3.62 eV none does, and only at 5.25 eV do they all. The first polarisation lies at 36° from b and the last at 41° from c, 90° apart. In between, the strongest absorption falls back to 0.00 per μm, at 3.36 eV.", "Up to 10 eV, the mean ε₂, smoothed by 0.1 eV, has peaks of 7.2 at 3.1 eV, 0.57 at 3.9 eV, 1.5 at 5.2 eV and 1.1 at 6.7 eV.", "The mean indices, the absorption, its onsets and the efficiency are from n and k averaged over the three principal polarisations, whose permittivities are the eigenvalues of the complex tensor. The electronic permittivity is the mean of those eigenvalues in the static limit, and so needn't be the mean index squared.", "Sunlight (AM1.5G) offers 2.6 mA/cm² above the band gap of 2.88 eV, of which a film 500 nm thick on a mirror, with no reflection at its front, absorbs 1.6 by direct transitions. With only the radiative loss of a perfect absorber with that gap, a film's efficiency would be 3.7%.", "At photon energies where a polarisation has a negative ε₁ and an ε₂ under 0.05, it reflects light and hardly absorbs it, so its k counts as zero in the absorption, the onsets and the efficiency. That holds for a uniform film, and for these smeared lines, which have no far tails. Lines with tails could absorb much of that light, and so could a film of very fine grains, unless all three ε₁ are negative. Counting that k would raise the efficiency from 3.7 to 5.0%.", "The remaining notes are on the crystal's structure and ground state.", "Its volume ends 6% smaller than in the measured structure from which it began. The calculation leaves out thermal and zero-point expansion."]}, "run_times": {"this_property": ["HSE06 single point with band energies (80 atoms, 20 k-points, bands at 7 k-points): 79 s on 32 vCPUs (Intel Xeon).", "r²SCAN+rVV10 single point with independent-particle optics (80 atoms, 32 k-points, 271 bands, k·p interpolation between the k-points): 37 s on 16 vCPUs (AMD EPYC).", "r²SCAN+rVV10 single point with independent-particle optics (80 atoms, 32 k-points, 1 k-point for the optics, 99 empty bands): 22 s on 16 vCPUs (AMD EPYC).", "Together these used 58 vCPU-minutes."]}}